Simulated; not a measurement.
{"material": "amorphous Ge₃₂Sb₃₂Se₃₆", "family": "infrared chalcogenide glasses", "design": {"base": "Ge", "second": "Se", "second_percent": 36, "third": "Sb", "third_percent": 32, "fourth": null, "fourth_percent": 0}, "nominal_atomic_percent": {"Ge": 32.0, "Sb": 32.0, "Se": 36.0}, "method": "One cell of this glass, which learned potentials quenched from the melt and DFT then relaxed. One cell's values scatter about the glass's. The melts were cooled under a load, which was chosen to bring six trial glasses near their measured densities. So fast a quench leaves more disorder than a real glass has, and the composition may really crystallise or unmix. VASP then calculated the cells in r²SCAN+rVV10 at one k-point, without spin. A learned potential proposes how the ions follow a strain or a field, and directions in which it slides are pinned. That can leave one cell's modulus a fifth too high. The moduli are Voigt's averages, an upper bound. Neighbours are counted within 0.4 Å of the sum of their covalent radii but not across four-membered rings, and their means are over the atoms. The mean bond length averages each kind of bond's median. The formation energy is from the elements' crystals and molecules, with no correction. The electrons' responses are plain r²SCAN's. The spectrum is of independent electrons on a finer mesh, with the empty bands raised by HSE06's shift. Tauc's line is fitted where α is 100,000 to 400,000 per cm. The index is at 1550 nm, from that spectrum alone. The index leaves out the defects' absorption, below the Tauc gap or under 0.25 eV in r²SCAN. A nearly gapless cell's index can be a fifth from the others'.", "check_against_measurements": {"summary": "Against measurements on chalcogenide films and glasses, this method's mean error, and its root-mean-square error in a change, were: density 3% low and 4% (32 cases, and 1 with no value); Young's modulus 14% low and 20% (32 cases); index 7% high and 11% (18 cases); dielectric constant κ 4% high and 24% (8 cases, and 2 with no value); Tauc gap 22% low and 29% (27 cases). Over amorphous materials of all sorts, they were 1% high and 2% for 50 bond lengths, and 1% high and 13% for 53 coordination numbers. Between like materials the Tauc gap did no better than predicting no change. There were too few cases to judge dielectric constant κ. No formation energy or thermal conductivity was compared.", "properties": {"density": {"bar": "met", "least_change_taken_as_resolved": "10%"}, "Young's modulus": {"bar": "missed, with an error in a change of 20%, against a bar of 13% and 44% for predicting no change", "least_change_taken_as_resolved": "22%"}, "refractive index": {"bar": "missed, with an error in a change of 11%, against a bar of 3.5% and 22% for predicting no change", "least_change_taken_as_resolved": "13%"}, "mean bond length": {"bar": "missed, with an error in a change of 2.7% among films, against a bar of 2% and 22% for predicting no change", "least_change_taken_as_resolved": "4%"}, "mean coordination number": {"bar": "missed, with an error in a change of 13% (15% among films), against a bar of 10% and 69% for predicting no change", "least_change_taken_as_resolved": "17%"}}, "failed": {"Tauc gap, between like materials": "an error in a change of 29%, against a bar of 9% and 24% for predicting no change"}}, "atoms_in_the_cell": {"Ge": 32, "Sb": 32, "Se": 36}, "density_g_per_cm3": 5.415, "youngs_modulus_gpa": 31.288, "mean_coordination": 3.04, "mean_bond_length_angstrom": 2.63, "formation_energy_ev_per_atom": -0.031, "refractive_index": 4.714, "tauc_gap_ev": 0.359, "bulk_modulus_gpa": 26.588, "shear_modulus_gpa": 11.998, "hse06_gap_between_levels_at_gamma_ev": 0.569, "failures": ["It gave no response to a field. The electrons didn't reach self-consistency."], "structure_from_the_learned_potential": {"cubic_cell_side_angstrom": 14.058, "positions_angstrom": {"Ge": [[9.847, 13.692, 7.948], [3.121, 1.978, 3.995], [4.934, 1.761, 10.145], [1.77, 5.216, 4.827], [4.986, 11.046, 13.1], [13.328, 13.561, 1.752], [8.616, 8.51, 0.911], [12.055, 10.913, 8.439], [0.164, 7.326, 7.994], [9.435, 0.847, 1.987], [2.082, 9.862, 11.548], [12.58, 8.214, 11.671], [6.561, 8.432, 6.671], [0.942, 13.259, 12.13], [6.414, 5.164, 10.952], [0.606, 6.718, 11.526], [6.57, 7.348, 1.62], [10.419, 13.478, 10.423], [12.325, 6.766, 6.398], [12.885, 13.941, 10.772], [5.309, 7.17, 12.015], [11.024, 10.743, 1.526], [11.589, 12.406, 4.653], [5.416, 8.204, 3.605], [7.452, 0.211, 7.833], [7.791, 5.311, 2.274], [9.138, 1.029, 11.938], [8.346, 3.631, 11.919], [0.829, 10.197, 0.677], [10.734, 1.017, 13.886], [9.872, 6.848, 13.684], [7.78, 12.373, 0.794]], "Sb": [[6.547, 1.09, 1.938], [0.746, 1.119, 4.867], [1.023, 2.233, 7.583], [12.414, 3.153, 13.483], [4.26, 9.931, 7.646], [2.655, 2.39, 0.429], [3.626, 0.206, 2.127], [2.846, 7.435, 7.51], [1.468, 7.882, 4.892], [8.957, 3.325, 5.054], [2.987, 7.553, 10.556], [1.262, 6.25, 1.317], [10.416, 4.857, 10.683], [7.909, 10.394, 9.073], [4.877, 2.27, 6.057], [13.609, 3.858, 4.349], [9.362, 4.322, 0.338], [9.158, 5.091, 8.114], [11.007, 10.225, 6.055], [3.423, 0.714, 8.093], [13.44, 2.453, 10.747], [3.112, 9.491, 3.189], [5.073, 0.305, 12.504], [6.471, 3.449, 3.568], [11.665, 0.607, 6.192], [10.42, 10.755, 10.599], [13.376, 13.266, 8.214], [12.661, 5.564, 2.19], [12.696, 7.905, 3.955], [2.011, 12.096, 7.916], [3.292, 4.467, 2.818], [4.32, 11.307, 5.1]], "Se": [[7.03, 2.231, 9.009], [2.551, 4.334, 6.946], [9.814, 8.887, 2.927], [12.077, 7.731, 0.002], [11.895, 12.982, 13.791], [6.84, 9.85, 4.583], [9.73, 12.622, 3.015], [13.276, 11.414, 3.292], [11.182, 2.318, 9.438], [2.11, 1.343, 12.019], [1.803, 12.476, 5.363], [13.954, 5.519, 9.569], [1.17, 4.986, 13.097], [6.425, 9.255, 11.955], [1.341, 12.675, 0.491], [6.85, 6.095, 8.757], [5.383, 6.618, 5.356], [13.877, 10.285, 12.328], [3.048, 9.463, 13.73], [7.481, 13.267, 12.385], [10.742, 2.177, 3.499], [12.267, 4.371, 6.505], [5.973, 2.425, 13.818], [0.007, 9.61, 8.81], [9.204, 7.155, 11.46], [4.93, 6.376, 0.203], [6.624, 0.318, 5.575], [8.914, 11.565, 6.856], [6.282, 12.504, 9.002], [0.11, 2.179, 1.147], [5.776, 11.12, 1.359], [4.268, 3.994, 10.742], [2.731, 12.079, 10.919], [9.071, 10.506, 13.745], [9.313, 5.73, 4.111], [10.307, 7.408, 7.564]]}}, "structure_relaxed_by_dft": {"cubic_cell_side_angstrom": 14.06, "positions_angstrom": {"Ge": [[9.821, 13.665, 7.897], [3.129, 2.14, 4.042], [4.909, 1.727, 10.059], [1.756, 5.368, 4.938], [4.876, 10.919, 13.031], [13.26, 13.483, 1.695], [8.545, 8.512, 0.862], [12.065, 10.853, 8.486], [0.278, 7.279, 8.013], [9.425, 0.81, 1.967], [1.84, 9.998, 11.364], [12.698, 8.166, 11.656], [6.667, 8.395, 6.532], [0.932, 13.33, 12.14], [6.516, 5.021, 10.912], [0.856, 6.801, 11.522], [6.519, 7.343, 1.572], [10.365, 13.585, 10.389], [12.391, 6.714, 6.409], [12.832, 14.057, 10.735], [5.47, 7.041, 11.955], [10.998, 10.679, 1.533], [11.668, 12.347, 4.668], [5.393, 8.224, 3.549], [7.445, 0.145, 7.819], [7.766, 5.314, 2.264], [9.122, 1.049, 12.002], [8.431, 3.574, 11.91], [0.695, 10.18, 0.608], [10.779, 1.049, 13.879], [9.804, 6.88, 13.604], [7.623, 12.42, 0.958]], "Sb": [[6.285, 1.124, 1.706], [0.728, 1.287, 4.856], [1.032, 2.261, 7.628], [12.442, 3.178, 13.443], [4.361, 9.932, 7.627], [2.542, 2.467, 0.583], [3.518, 0.249, 2.26], [3.041, 7.325, 7.759], [1.376, 8.055, 5.002], [8.901, 3.148, 4.971], [3.24, 7.767, 10.569], [1.232, 6.389, 1.325], [10.505, 4.807, 10.716], [7.939, 10.332, 9.15], [4.954, 2.339, 6.068], [13.651, 3.948, 4.318], [9.386, 4.341, 0.337], [9.299, 5.006, 8.101], [11.027, 10.178, 6.093], [3.41, 0.67, 8.001], [13.588, 2.53, 10.754], [3.051, 9.42, 3.089], [4.896, 0.361, 12.45], [6.433, 3.376, 3.472], [11.727, 0.549, 6.245], [10.399, 10.84, 10.678], [13.418, 13.211, 8.231], [12.6, 5.607, 2.113], [12.741, 7.892, 3.934], [2.105, 11.987, 7.991], [3.259, 4.703, 2.862], [4.252, 11.248, 5.01]], "Se": [[7.065, 2.157, 9.016], [2.593, 4.348, 7.024], [9.8, 8.765, 2.851], [12.053, 7.652, 14.044], [11.839, 12.956, 13.694], [6.857, 9.867, 4.505], [9.814, 12.567, 3.077], [13.358, 11.337, 3.321], [11.35, 2.328, 9.361], [2.099, 1.495, 12.151], [1.77, 12.328, 5.455], [14.005, 5.521, 9.653], [1.431, 5.072, 13.154], [6.536, 9.154, 12.034], [1.305, 12.646, 0.456], [7.005, 6.052, 8.753], [5.421, 6.61, 5.297], [13.595, 10.401, 12.434], [2.882, 9.397, 13.575], [7.416, 13.413, 12.56], [10.801, 2.183, 3.44], [12.287, 4.315, 6.498], [5.617, 2.597, 13.681], [0.02, 9.549, 8.905], [9.219, 7.104, 11.34], [4.911, 6.34, 0.135], [6.519, 0.207, 5.597], [8.918, 11.515, 6.897], [6.471, 12.549, 9.274], [0.011, 2.053, 1.157], [5.539, 11.186, 1.356], [4.313, 3.963, 10.604], [2.813, 12.267, 11.018], [8.981, 10.586, 13.827], [9.207, 5.622, 4.193], [10.394, 7.371, 7.619]]}}, "run_times": ["melt and quench on a learned NEP in LAMMPS, and an anneal on PET-MAD-S 1.6, 6 runs (100 atoms): 1,137 to 1,495 s each on 4 vCPUs (AMD EPYC).", "r²SCAN+rVV10 relaxation in VASP, 6 runs (100 atoms): 677 to 2,451 s each on 16 vCPUs (AMD EPYC, Intel Xeon).", "r²SCAN response to a field in VASP, with no result, 2 runs: 5,318 to 7,574 s each on 16 vCPUs (AMD EPYC).", "r²SCAN+rVV10 elastic constants in VASP, 6 runs (100 atoms): 676 to 1,448 s each on 16 vCPUs (AMD EPYC, Intel Xeon).", "HSE06 levels in VASP, 4 runs (100 atoms): 151 to 381 s each on 16 vCPUs (AMD EPYC, Intel Xeon).", "r²SCAN optical spectrum in VASP, 4 runs (100 atoms): 546 to 783 s each on 16 vCPUs (AMD EPYC, Intel Xeon).", "r²SCAN response to a field in VASP, 2 runs (100 atoms): 2,819 to 4,186 s each on 16 vCPUs (AMD EPYC).", "r²SCAN+rVV10 force constants in VASP, 2 runs (100 atoms): 653 to 711 s each on 16 vCPUs (AMD EPYC, Intel Xeon)."]}